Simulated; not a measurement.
{"formula": "Sm2O2Te", "space_group": "I4/mmm", "property": "relaxed structure and formation energy", "method": {"name": "r²SCAN", "program": "our DFT code", "known_error": "On compounds of trivalent lanthanides with 4f in the core in our tests, it missed measured volumes by 1.5% and five formation enthalpies by 0.1 eV per atom on average. Its competing phases and elements may have used one too. Put on one zero, their energies agreed within 0.13 meV per atom in nine of ten, but about one magnetic run in fifty ended in another state."}, "notes": ["A learned potential took the relaxation's first steps, and DFT finished it. No distortion of lower symmetry was looked for, except any that an order of spins or orbitals brings, so the crystal may be unstable against one.", "The values with spin–orbit coupling rest on a further run, with no atom moved. All the others leave it out. In our tests on six compounds, our DFT code and VASP differed by 0.01 eV per atom on average in the coupling's effect on the formation energy.", "The hull is built from a list of measured and predicted phases of these elements, in the same method. Most of those were relaxed by a learned potential and then loosely by DFT, which in a few left the potential's cell as it was.", "Sm is calculated as trivalent, with its 4f electrons held in the core, so their moment and levels are left out. Its PAW file is pslibrary's, regenerated with an added f projector that was set by agreement with VASP.", "The gap in r²SCAN is typically 20 to 30% too narrow, by our tests.", "Its values with spin–orbit coupling are our DFT code's without it, plus the changes that VASP finds in r²SCAN, since our DFT code can't add it with our PAW files that hold 4f electrons in the core."], "values": {"formation_energy_eV_per_atom": -3.221, "energy_above_hull_meV_per_atom": 0, "band_gap_eV": 1.8, "gap_is_direct": false, "least_direct_gap_eV": 2.68, "density_g_per_cm3": 7.49, "volume_Å3_per_atom": 20.42, "magnetic_order_without_4f_moments": "none", "formation_energy_with_spin_orbit_eV_per_atom": -3.208, "band_gap_with_spin_orbit_eV": 1.75, "least_direct_gap_with_spin_orbit_eV": 2.39, "dimensions_of_bonding": 3, "is_polar": false, "nearest_neighbours_Å": {"Sm–O": 2.3, "Sm–Te": 3.5}, "neighbours": {"Sm": "4 O at 2.30 Å and 4 Te at 3.50 Å [SmO₄Te₄ square antiprism]", "O": "4 Sm at 2.30 Å", "Te": "8 Sm at 3.50 Å"}, "shortest_distances_of_other_pairs_Å": {"Sm–Sm": 3.63}, "lowest_mixture_of_other_formulas": [{"formula": "Sm2O3", "space_group": "Ia-3", "share_of_atoms": 0.5, "formation_energy_eV_per_atom": -3.724, "structure_is_from": "the Materials Project"}, {"formula": "Sm2OTe2", "space_group": "Pnma", "share_of_atoms": 0.5, "formation_energy_eV_per_atom": -2.405, "structure_is_by_analogy": true}], "energy_above_that_mixture_meV_per_atom": -157}, "measured": ["Measured at an unlisted temperature: a = 3.998 Å and c = 12.655 Å (Weber and Schleid, Zeitschrift für anorganische und allgemeine Chemie 625, 1833, 1999; COD 1522149). The relaxed volume is 1.0% larger. In the measured cell, the relaxed fractional coordinates put every atom within 0.02 Å of its measured place.", "Measured: volume 20.23 Å³/atom (diffraction)."], "structure": {"cell": {"a": 4.003, "c": 12.748}, "sites": [["Sm", "4e", 0, 0, 0.339], ["O", "4d", 0, 0.5, 0.25], ["Te", "2a", 0, 0, 0]], "relaxed_in": "r²SCAN", "before_relaxation": {"source": "a measured one from the Crystallography Open Database", "space_group": "I4/mmm", "cell": {"a": 3.998, "c": 12.655}, "sites": [["Sm", "4e", 0, 0, 0.34], ["O", "4d", 0, 0.5, 0.25], ["Te", "2a", 0, 0, 0]]}}, "notes_on_the_results": {"notes": ["Through its 4 O and 4 Te, Sm shares faces with 5 Sm, edges with 8 Sm, and corners with 8 Sm.", "The formation energy is relative to rhombohedral Sm (with weak antiferromagnetic 5d moments in r²SCAN; another order or stacking of that metal may lie slightly lower), O₂ molecules and trigonal Te.", "Learned potentials relaxed some other structures of this formula and put them higher, and DFT didn't calculate them. The nearest are in space groups P6_3/mmc and P-3m1, and are estimated to lie about 80 and 85 meV per atom higher.", "The relaxed crystal is itself among the listed phases, one from the Materials Project, and the Materials Project or the COD lists a sample in its space group.", "Formation energies here have false steps from one lanthanide to the next. In our tests against measurement, and relative to La₂O₃, the sesquioxides in plain r²SCAN are bound too weakly by 0.4 eV for each Pr, 0.25 for Nd and 0.1 for Sm, and too strongly for Tb to Tm. The steps are smaller in alloys. The energy above the hull mostly cancels these steps. These calculations overstate the lanthanides' contraction. In our r²SCAN tests against measured cells, insulators' volumes were typically 2% too large with Pr or Nd and 1 to 2% too small with Dy to Tm, against 0.5% too large with Y, La or Lu. Sm's empty 4f level may really lie below the conduction band, and narrow the gap.", "No moments survive from a start with parallel spins.", "The band gap is indirect, from a point near k = (0.4, 0, 0) to the zone-boundary point k = (0.5, 0.5, 0). The least direct gap lies at the zone-boundary point k = (0, 0, 1). Here k is in the reciprocal axes of the conventional cell.", "In VASP's r²SCAN, the gap with spin–orbit coupling is 1.76 eV, against 1.81 eV without it."]}, "run_times": {"relaxation_and_ground_state": ["Our DFT code, r²SCAN single point, 2 runs (5 atoms): 5 s (100 k-points, spin-polarised) and 8 s (400 k-points) on 4 vCPUs (AMD EPYC).", "Our DFT code, r²SCAN relaxation (5 atoms, 100 k-points, 5 steps): 7 s on 4 vCPUs (AMD EPYC).", "Our DFT code, r²SCAN single point with band energies, 2 runs (5 atoms, 100 k-points): 4 s (bands at 20 k-points) and 5 s (bands at 61 k-points) on 4 vCPUs (AMD EPYC)."]}}